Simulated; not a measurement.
{"material": "amorphous SiO₂/largely crystalline HfO₂ with an oxide layer of 50% Ga and 50% Li", "family": "dipole layers between amorphous silica and largely crystalline hafnia", "design": {"dopant": "Li", "codopant": "Ga", "share": 50}, "added_cations_1e14_per_cm2": {"Ga": 3.63, "Li": 3.63}, "method": "Learned potentials made this structure. NEP89 quenched the two films, and PET-MAD relaxed them, and then, with every mass set to 25 u, melted the middle of the stack at 5000 K, held it at 3200 K for 4.5 ps, cooled it to 1400 K in 9 ps and then to 100 K, and relaxed it. r²SCAN at 500 eV (PAW, Γ point, dipole correction) then relaxed it for up to 12 steps, towards 0.12 eV/Å. Atoms tagged 0 stayed where the potentials put them, and those tagged 2 moved as one body. The undoped stacks' and crystalline oxides' values were calculated beforehand in the DFT code, with the same PAW files. A threshold shift is the vacuum step of a blank, which is the same stack with a layer of HfO₂, less this stack's.", "check_against_measurements": "This method missed its check: for six elements, differences between mean shifts were 0.32 V off, where 0.25 was allowed and predicting no change gives 0.44. That supports a large change's direction, and not its size. The other quantities are unchecked. No measured shift was compared for Ga. No measured shift was compared for Li.", "limits": "There is no silicon channel, gate metal or fixed charge, and the layer was put at the interface by hand. The potentials have no explicit long-range electrostatics. PET-MAD's energies favour large dipoles more than r²SCAN's do, so it probably exaggerates differences between layers. The slab's free faces can set its gap. The melt's height is fixed by an assumed volume for each oxide, which the added thickness mostly repeats.", "note": "This is one small glass. Its step scatters from glass to glass by 0.6 to 1.2 V, depending on the layer, so only the mean of many is a prediction. A state's shares are as the DFT code divides it among the atoms, and another division would give other shares.", "zero_of_the_shifts": "The blank only adds HfO₂ to HfO₂, which should shift nothing, yet its vacuum step lies 0.26 ± 0.05 V from that of the stack with no layer, for an unknown cause. So the zero of these shifts is unsure by about that much, and those from the blank were mostly more negative than the measured ones.", "threshold_shift_of_all_cells_V": {"mean": -0.603, "standard_error": 0.082, "cells": 127, "mean_from_the_stack_with_no_layer": -0.336}, "r2SCAN": {"vacuum_step_hafnia_less_silica_eV": -1.933, "slab_gap_eV": 3.916, "highest_filled_state_shares": {"O": 0.95, "Si": 0.02, "Hf": 0.01, "Ga": 0.01, "Li": 0.0}, "lowest_empty_state_shares": {"O": 0.4, "Si": 0.0, "Hf": 0.6, "Ga": 0.0, "Li": 0.0}, "threshold_shift_V": 0.272, "largest_force_left_eV_per_angstrom": 0.106, "dopants": {"Ga": {"effective_coordination_number": 4.07, "oxygen_bond_angstrom": 1.867, "share_of_its_oxygens_on_Si": 0.62, "share_of_its_oxygens_on_Hf": 0.38}, "Li": {"effective_coordination_number": 3.07, "oxygen_bond_angstrom": 1.942, "share_of_its_oxygens_on_Si": 0.82, "share_of_its_oxygens_on_Hf": 0.27}}, "Si_O_Si_bridges": 40, "oxygens_on_one_Si": 15, "O_O_bonds": 0}, "structure_from_the_learned_potentials": {"cell_angstrom": [10.5, 10.5, 28.0], "elements": "O O O O O O Si O O O O Si O Si O O O O O O Si Si O O O Si O O Si Si O O Si O O O Si Si O O O Si O Si O Si O O O O O Si Si Si O O Si Si O Si O Si O Si O O O Si O O O Si O Hf Hf O O Hf O Hf Hf O O Hf O O Hf O O O O O Hf Hf Hf O O O O O O Hf O Hf O O O Hf O Hf O Hf Hf Hf O O Hf O O O O O O Hf O O O O O O O O Hf O O O Hf Hf O O Hf Hf O O O Ga O Ga O O O Li Li Li Ga O Ga O O Li", "tags": "0111001010010010101010111001010000101100101101000110011100100100110111011222112211222222211111112221222212221112211111212111122211211221212221111111111111111111", "positions_angstrom": [[5.513, 0.102, 5.521], [9.662, 0.553, 9.746], [9.22, 8.783, 11.122], [4.402, 4.783, 10.801], [1.048, 9.253, 6.285], [4.401, 6.578, 8.41], [4.214, 4.154, 9.413], [0.268, 1.223, 5.48], [5.62, 1.558, 12.081], [9.171, 1.807, 7.466], [7.974, 6.078, 5.352], [5.836, 2.741, 13.246], [6.774, 4.021, 6.33], [9.333, 6.546, 8.094], [8.094, 0.568, 11.855], [2.059, 8.61, 8.599], [6.301, 6.805, 10.191], [5.366, 3.629, 8.412], [9.386, 6.6, 9.688], [2.837, 3.448, 8.972], [5.242, 7.632, 9.37], [8.251, 4.642, 6.131], [7.116, 2.213, 14.102], [8.114, 6.413, 12.082], [6.061, 4.221, 12.687], [6.03, 10.327, 8.536], [4.247, 4.987, 6.368], [6.3, 0.131, 10.07], [10.263, 1.562, 8.619], [2.568, 8.436, 10.132], [8.074, 7.434, 7.539], [4.642, 2.486, 6.113], [9.298, 1.867, 5.846], [9.106, 3.44, 5.409], [1.098, 8.872, 13.638], [2.879, 0.58, 6.02], [6.529, 0.252, 11.67], [1.481, 6.042, 11.673], [4.71, 0.629, 7.995], [7.489, 8.835, 5.425], [0.108, 0.337, 12.223], [4.408, 0.924, 6.405], [2.151, 6.937, 10.52], [1.518, 10.045, 12.633], [7.22, 0.104, 7.482], [8.264, 2.159, 15.203], [5.75, 8.758, 8.298], [9.016, 5.047, 7.52], [2.831, 7.26, 6.464], [2.139, 2.148, 11.083], [2.03, 9.563, 11.148], [1.318, 0.357, 6.401], [1.547, 7.996, 7.191], [1.627, 3.263, 10.118], [1.296, 4.576, 11.024], [0.07, 6.698, 12.036], [7.268, 7.373, 6.106], [4.265, 6.544, 6.788], [6.137, 9.441, 12.509], [5.257, 3.793, 6.799], [1.049, 0.831, 7.938], [5.288, 8.403, 13.474], [5.643, 7.14, 6.145], [7.098, 10.354, 5.87], [2.381, 0.796, 13.263], [4.177, 8.482, 10.251], [0.276, 7.023, 7.474], [9.414, 10.387, 11.206], [5.368, 6.844, 13.02], [0.262, 2.94, 9.296], [8.124, 0.929, 5.208], [9.235, 7.138, 11.226], [9.074, 2.017, 18.878], [0.414, 1.875, 22.361], [0.415, 7.13, 22.359], [5.667, 3.028, 22.783], [0.159, 10.048, 17.121], [5.623, 3.435, 17.454], [9.168, 8.28, 22.784], [9.165, 9.715, 21.255], [0.426, 0.854, 18.744], [9.152, 9.983, 19.164], [2.16, 8.278, 22.785], [7.414, 7.132, 22.364], [7.414, 0.626, 20.775], [3.914, 0.626, 20.773], [2.165, 4.464, 21.262], [5.665, 8.28, 22.792], [9.165, 5.838, 22.733], [3.745, 8.819, 13.336], [2.229, 1.971, 18.792], [9.151, 7.238, 19.046], [5.882, 8.716, 16.983], [2.047, 8.814, 17.06], [7.411, 0.798, 18.652], [7.593, 7.418, 17.052], [7.418, 3.352, 20.968], [3.915, 5.877, 20.777], [0.418, 5.869, 20.78], [7.496, 9.955, 17.133], [0.416, 3.343, 20.97], [3.914, 7.128, 22.364], [5.662, 0.588, 22.729], [2.164, 9.713, 21.254], [4.496, 2.613, 14.151], [0.414, 8.593, 20.961], [2.167, 5.836, 22.734], [5.666, 4.469, 21.258], [2.32, 7.267, 18.541], [3.936, 0.665, 18.576], [5.467, 7.157, 18.31], [5.664, 9.716, 21.26], [9.168, 4.466, 21.262], [7.381, 6.106, 18.624], [5.633, 4.7, 19.13], [9.19, 4.789, 19.088], [2.2, 3.364, 17.314], [5.736, 9.986, 19.095], [2.163, 3.025, 22.791], [9.16, 3.503, 15.387], [3.915, 3.351, 20.973], [5.721, 1.996, 18.795], [2.136, 4.73, 19.099], [3.856, 5.992, 18.694], [0.46, 4.708, 17.138], [9.164, 0.585, 22.728], [3.916, 8.6, 20.975], [0.414, 0.619, 20.776], [7.344, 4.605, 17.266], [0.329, 2.17, 17.153], [7.414, 5.878, 20.78], [4.009, 2.061, 16.919], [9.131, 8.627, 17.604], [9.165, 3.028, 22.788], [5.663, 5.838, 22.732], [4.021, 9.594, 17.266], [7.415, 1.882, 22.357], [0.47, 6.154, 18.611], [7.414, 8.6, 20.973], [2.163, 0.583, 22.726], [3.914, 1.878, 22.358], [9.188, 3.532, 17.486], [2.096, 9.985, 19.032], [2.153, 0.255, 15.837], [1.884, 2.983, 15.301], [6.408, 5.908, 11.83], [5.759, 8.578, 15.039], [3.112, 1.623, 14.878], [7.488, 2.128, 16.729], [0.272, 7.557, 17.11], [2.356, 6.053, 13.052], [3.574, 1.364, 11.847], [4.134, 5.228, 12.812], [1.068, 2.026, 12.524], [0.428, 0.877, 15.738], [2.717, 7.545, 15.769], [2.467, 7.685, 13.992], [9.308, 0.939, 14.953], [3.933, 4.628, 17.166], [0.407, 4.279, 15.137]]}, "structure_after_r2SCAN": {"cell_angstrom": [10.5, 10.5, 28.0], "elements": "O O O O O O Si O O O O Si O Si O O O O O O Si Si O O O Si O O Si Si O O Si O O O Si Si O O O Si O Si O Si O O O O O Si Si Si O O Si Si O Si O Si O Si O O O Si O O O Si O Hf Hf O O Hf O Hf Hf O O Hf O O Hf O O O O O Hf Hf Hf O O O O O O Hf O Hf O O O Hf O Hf O Hf Hf Hf O O Hf O O O O O O Hf O O O O O O O O Hf O O O Hf Hf O O Hf Hf O O O Ga O Ga O O O Li Li Li Ga O Ga O O Li", "tags": "0111001010010010101010111001010000101100101101000110011100100100110111011222112211222222211111112221222212221112211111212111122211211221212221111111111111111111", "positions_angstrom": [[5.513, 0.102, 5.521], [9.66, 0.558, 9.757], [9.195, 8.765, 11.114], [4.418, 4.775, 10.796], [1.048, 9.253, 6.285], [4.401, 6.578, 8.41], [4.217, 4.137, 9.415], [0.268, 1.223, 5.48], [5.548, 1.527, 12.022], [9.171, 1.807, 7.466], [7.974, 6.078, 5.352], [5.757, 2.7, 13.192], [6.774, 4.021, 6.33], [9.333, 6.546, 8.094], [8.071, 0.544, 11.854], [2.059, 8.61, 8.599], [6.311, 6.806, 10.181], [5.366, 3.629, 8.412], [9.389, 6.579, 9.684], [2.837, 3.448, 8.972], [5.246, 7.628, 9.363], [8.251, 4.642, 6.131], [7.013, 2.09, 14.026], [8.117, 6.388, 12.073], [6.055, 4.18, 12.674], [6.03, 10.327, 8.536], [4.247, 4.987, 6.368], [6.308, 0.118, 10.062], [10.263, 1.562, 8.619], [2.558, 8.364, 10.118], [8.074, 7.434, 7.539], [4.642, 2.486, 6.113], [9.298, 1.867, 5.846], [9.106, 3.44, 5.409], [1.068, 8.821, 13.679], [2.879, 0.58, 6.02], [6.506, 0.236, 11.657], [1.477, 5.989, 11.633], [4.71, 0.629, 7.995], [7.489, 8.835, 5.425], [0.091, 0.287, 12.232], [4.408, 0.924, 6.405], [2.161, 6.841, 10.452], [1.484, 9.961, 12.63], [7.22, 0.104, 7.482], [8.176, 2.037, 15.098], [5.75, 8.758, 8.298], [9.016, 5.047, 7.52], [2.831, 7.26, 6.464], [2.127, 2.056, 11.008], [1.954, 9.44, 11.153], [1.318, 0.357, 6.401], [1.547, 7.996, 7.191], [1.624, 3.222, 10.098], [1.293, 4.499, 11.054], [0.088, 6.69, 11.995], [7.268, 7.373, 6.106], [4.265, 6.544, 6.788], [6.096, 9.423, 12.48], [5.257, 3.793, 6.799], [1.049, 0.831, 7.938], [5.239, 8.36, 13.403], [5.643, 7.14, 6.145], [7.098, 10.354, 5.87], [2.382, 0.712, 13.204], [4.164, 8.456, 10.255], [0.276, 7.023, 7.474], [9.393, 10.369, 11.202], [5.359, 6.807, 12.962], [0.249, 2.947, 9.283], [8.124, 0.929, 5.208], [9.232, 7.121, 11.214], [8.963, 1.914, 18.776], [0.292, 1.77, 22.225], [0.292, 7.025, 22.223], [5.544, 2.923, 22.646], [0.038, 9.936, 16.988], [5.505, 3.333, 17.313], [9.046, 8.175, 22.648], [9.043, 9.61, 21.119], [0.306, 0.737, 18.611], [9.042, 9.865, 19.029], [2.037, 8.173, 22.649], [7.292, 7.026, 22.228], [7.291, 0.521, 20.638], [3.791, 0.521, 20.636], [2.042, 4.359, 21.126], [5.542, 8.174, 22.655], [9.042, 5.732, 22.596], [3.688, 8.746, 13.251], [2.113, 1.867, 18.656], [9.033, 7.132, 18.906], [5.771, 8.624, 16.905], [1.938, 8.723, 16.944], [7.304, 0.7, 18.52], [7.461, 7.308, 16.935], [7.295, 3.247, 20.831], [3.792, 5.772, 20.641], [0.295, 5.764, 20.643], [7.387, 9.852, 17.014], [0.294, 3.238, 20.834], [3.791, 7.023, 22.227], [5.539, 0.483, 22.593], [2.041, 9.608, 21.118], [4.429, 2.59, 14.115], [0.292, 8.488, 20.825], [2.045, 5.73, 22.597], [5.544, 4.363, 21.122], [2.197, 7.164, 18.436], [3.819, 0.574, 18.441], [5.35, 7.05, 18.213], [5.542, 9.611, 21.124], [9.046, 4.361, 21.125], [7.256, 5.994, 18.487], [5.508, 4.588, 18.994], [9.072, 4.683, 18.958], [2.08, 3.268, 17.189], [5.632, 9.88, 18.962], [2.04, 2.92, 22.654], [9.053, 3.391, 15.272], [3.792, 3.246, 20.837], [5.607, 1.895, 18.652], [2.017, 4.621, 18.968], [3.731, 5.894, 18.559], [0.344, 4.604, 17.007], [9.041, 0.48, 22.592], [3.793, 8.494, 20.838], [0.291, 0.514, 20.64], [7.226, 4.49, 17.139], [0.21, 2.06, 17.036], [7.291, 5.773, 20.644], [3.9, 1.951, 16.787], [9.016, 8.509, 17.461], [9.042, 2.922, 22.651], [5.54, 5.732, 22.596], [3.905, 9.488, 17.178], [7.292, 1.777, 22.221], [0.354, 6.047, 18.476], [7.291, 8.495, 20.837], [2.041, 0.478, 22.59], [3.791, 1.773, 22.222], [9.078, 3.416, 17.368], [1.97, 9.879, 18.908], [2.061, 0.182, 15.773], [1.759, 2.876, 15.178], [6.415, 5.865, 11.792], [5.68, 8.534, 14.968], [3.046, 1.551, 14.803], [7.409, 2.005, 16.626], [0.17, 7.446, 16.981], [2.354, 6.0, 13.006], [3.543, 1.213, 11.726], [4.131, 5.211, 12.748], [1.085, 1.958, 12.471], [0.333, 0.77, 15.617], [2.704, 7.428, 15.728], [2.444, 7.608, 13.955], [9.212, 0.818, 14.847], [3.811, 4.516, 17.042], [0.276, 4.161, 15.011]]}, "run_times": ["melt and quench of 2 cells with the learned potential PET-MAD, 64 runs (160 atoms): 3,092 to 6,317 s each on 4 vCPUs (AMD EPYC, Intel Xeon).", "r²SCAN relaxation, 128 runs (160 atoms): 94 to 675 s each on 16 vCPUs (AMD EPYC, Intel Xeon).", "HSE06 single point, 4 runs (160 atoms): 408 to 799 s each on 16 vCPUs (AMD EPYC, Intel Xeon)."]}